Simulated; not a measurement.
{"formula": "CaCoIn5", "space_group": "P4/mmm", "property": "relaxed structure and formation energy", "method": {"name": "r²SCAN", "program": "dft", "known_error": "On magnetic metals in our tests, it missed measured formation enthalpies by 0.08 eV per atom and volumes by 2% on average. Its competing phases and elements may have used one too. Put on one zero, their energies agreed within 0.13 meV per atom in nine of ten, but about one magnetic run in fifty ended in another state."}, "notes": ["A learned potential took the relaxation's first steps, and DFT finished it. No distortion of lower symmetry was looked for, except any that an order of spins or orbitals brings, so the crystal may be unstable against one.", "The hull is built from a list of measured and predicted phases of these elements, in the same method. Most of those were relaxed by a learned potential and then loosely by DFT, which in a few left the potential's cell as it was.", "In our tests the cohesive energies of 22 transition metals missed by 0.4 eV per atom on average, and a compound carries its elements' errors in proportion.", "The states at the Fermi level are averaged over about 0.1 eV.", "A label such as In1 counts that element's sites, in the structure's order.", "Our list of phases has no other structure of this formula, so none was compared.", "r²SCAN puts the magnetic metals Cr, Fe and Co too low in energy beside many of their compounds, so one that has been made can seem unstable, most of all where that element is among its competing phases. In our tests, the formation energies of CoSb, Co₂P, Zr₂Co, HfCo₂, FeGe, FeSi and Cr₃Si lay about 0.1 to 0.2 eV per atom above measured ones, but those of Pt's alloys with Cr or Fe (CrPt₃, FePt, FePt₃ and Fe₃Pt) lay about as far below."], "caution": "Some of these results are doubtful; see the notes after them.", "values": {"formation_energy_eV_per_atom": -0.23, "energy_above_hull_meV_per_atom": 31, "cohesive_energy_eV_per_atom": 2.92, "band_gap_eV": 0.0, "states_at_fermi_level_per_eV_per_atom": 0.35, "unenhanced_sommerfeld_coefficient_mJ_per_K2_per_mol_of_atoms": 0.82, "density_g_per_cm3": 7.08, "volume_Å3_per_atom": 22.57, "magnetic_order": "antiferromagnetic", "kind_of_order_is_decided_in_this_method": true, "net_moment_μB_per_formula_unit": 0.0, "dimensions_of_bonding": 3, "is_polar": false, "nearest_neighbours_Å": {"Co–In": 2.71, "Ca–In": 3.24}, "neighbours": {"Ca": "12 In (4 at 3.24 and 8 at 3.25 Å) [cuboctahedron]", "Co": "8 In at 2.71 Å [cube]", "In1": "4 Ca at 3.24 Å and 8 In at 3.25 Å [cuboctahedron]", "In2": "2 Co at 2.71 Å, 7 In (1 at 2.91, 4 at 3.24 and 2 at 3.25 Å) and 2 Ca at 3.25 Å"}, "shortest_distances_of_other_pairs_Å": {"Ca–Co": 3.76}, "lowest_mixture_of_other_formulas": [{"formula": "CoIn3", "space_group": "P4_2/mnm", "share_of_atoms": 0.571, "formation_energy_eV_per_atom": -0.011, "structure_is_from": "the Materials Project"}, {"formula": "CaIn2", "space_group": "P6_3/mmc", "share_of_atoms": 0.429, "formation_energy_eV_per_atom": -0.594, "structure_is_from": "the Materials Project"}], "energy_above_that_mixture_meV_per_atom": 31}, "structure": {"cell": {"a": 4.585, "c": 7.514}, "sites": [["Ca", "1a", 0, 0, 0], ["Co", "1b", 0, 0, 0.5], ["In", "1c", 0.5, 0.5, 0], ["In", "4i", 0, 0.5, 0.3067]], "relaxed_in": "r²SCAN", "before_relaxation": {"source": "a calculated one from the Alexandria database", "space_group": "P4/mmm", "cell": {"a": 4.594, "c": 7.641}, "sites": [["Ca", "1a", 0, 0, 0], ["Co", "1b", 0, 0, 0.5], ["In", "1c", 0.5, 0.5, 0], ["In", "4i", 0, 0.5, 0.3086]]}}, "notes_on_the_results": {"notes": ["The formation energy is relative to fcc Ca, ferromagnetic fcc Co (lower in r²SCAN than its usual form) and tetragonal In.", "The relaxed crystal is itself among the listed phases, one from Alexandria.", "Only some starts reach its moments, and DFT often gives such a metal moments that the real one lacks, so this one's may not be real."]}, "run_times": {"relaxation_and_ground_state": ["The learned potential PET-OMat, first guess at the structure, which DFT may not use (7 atoms): 8 s on 4 vCPUs (Intel Xeon).", "r²SCAN single point, 14 runs: from 6 s (7 atoms, 256 k-points, light settings) to 65 s (14 atoms, 288 k-points, spin-polarised) on 4 vCPUs, summing to 4.4 min.", "r²SCAN relaxation, 5 runs: from 9 s (7 atoms, 256 k-points, 4 steps) to 29 s (14 atoms, 128 k-points, spin-polarised, 4 steps) on 4 vCPUs, summing to 93 s.", "r²SCAN relaxation, 2 runs (14 atoms, spin-polarised): 1.9 min (128 k-points, 5 steps) and 2.1 min (288 k-points, 4 steps) on 16 vCPUs (AMD EPYC).", "r²SCAN single point (14 atoms, 288 k-points, spin-polarised): 76 s on 16 vCPUs (Intel Xeon).", "r²SCAN single point (14 atoms, 288 k-points, spin-polarised): 17 s on one H100 GPU.", "r²SCAN single point with band energies (14 atoms, 288 k-points, bands at 85 k-points, spin-polarised): 61 s on 4 vCPUs (Intel Xeon 6975P-C).", "Together these used 1.9 vCPU-hours and 17 s of an H100."]}}